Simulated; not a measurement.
{"formula": "Na3CeI4Br2", "space_group": "C2", "property": "band gap", "method": {"name": "HSE06, without phonons or spin–orbit coupling", "program": "dft", "known_error": "We have no test on such magnets, and in our tests on 44 magnetic insulators of 3d metals HSE06 missed the measured gap by 0.7 eV on average."}, "notes": ["The least direct gap is taken within one spin.", "Spin–orbit coupling, which is left out, may narrow this gap.", "In our tests on 207 iodides, it took 0.2 eV off the gap in the median, and up to 0.5.", "Coordinates of k are in the reciprocal axes of the conventional cell.", "The remaining notes are on the crystal's structure and ground state.", "r²SCAN+U can choose the wrong magnetic order, or give one to a crystal that really has none."], "caution": "The crystal's structure or ground state is in some doubt; see the notes after the results.", "structure": {"cell": {"a": 7.823, "b": 13.281, "c": 7.824, "beta": 111.05}, "sites": [["Na", "2a", 0, 0, 0], ["Na", "2a", 0, 0.3378, 0], ["Na", "2b", 0, 0.8568, 0.5], ["Ce", "2a", 0, 0.6583, 0], ["I", "4c", 0.2391, 0.6697, 0.7504], ["I", "4c", 0.248, 0.8285, 0.2542], ["Br", "4c", 0.2465, 0.4995, 0.213]], "relaxed_in": "r²SCAN+U (U = 1 eV on Ce)", "starting_structure": "a calculated one, made by putting other elements into a structure from the Materials Project or the Crystallography Open Database and relaxing it with the learned potential PET-OMat"}, "values": {"band_gap_eV": 4.28, "gap_type": "indirect", "valence_top_at": "zone-boundary point k = (0, 1, 0)", "conduction_bottom_at": "zone-boundary point k = (0.5, 0.5, −0.5)", "least_direct_gap_eV": 4.32, "least_direct_gap_at": "zone-boundary point k = (0, 1, 0)", "band_gap_with_spin_orbit_eV": null, "sizes_of_the_largest_moments_within_atomic_spheres_μB": {"Ce": 1.0}}, "ground_state": {"method": "r²SCAN+U", "program": "dft", "energy_above_hull_meV_per_atom": 16, "band_gap_eV": 2.13, "band_gap_with_spin_orbit_eV": 2.05, "magnetic_order": "ferromagnetic", "kind_of_order_is_decided_in_this_method": false}, "notes_on_the_results": {"notes": ["Both edges belong to the majority spin.", "HSE06 with spin–orbit coupling isn't set up here for magnets. The change that the coupling makes in r²SCAN+U would leave a gap of 4.20 eV, but what it does to this partly filled shell there needn't hold in HSE06.", "The remaining notes are on the crystal's structure and ground state.", "The magnetic order is undecided, since the lowest states are too close to rank with confidence. The spins lie 7.7 Å or more apart and hardly couple, so they would be paramagnetic at all but the lowest temperatures."]}, "run_times": {"this_property": ["HSE06 single point with band energies (10 atoms, 3×3×3 k-mesh, bands at 7 k-points, spin-polarised): 7.9 min on 16 vCPUs (Intel Xeon)."]}}